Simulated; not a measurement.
{"film": "amorphous Ga–Zn oxide (Ga:Zn = 1:5)", "defect": "one added H", "method": "Plane-wave PAW DFT in VASP 6.6.1, with the potentials In_d, Ga_d_GW, Zn, O and H, at 450 eV, in a periodic amorphous cell of about 72 metal atoms, made self-consistent at the one k-point (¼, ¼, ¼). Each run begins with a rough one in PBEsol, which in a charged cell gives a BRMIX warning, as it starts from neutral atoms. Every run is a single point at a structure that r²SCAN relaxed in our DFT code, in a cell that a learned potential had quenched. A defect's structure is a minimum from a search about one site. It needn't be the lowest there, nor its charge the stable one. The cell has one defect for about 100 O, and a uniform background cancels any charge. Its O are matched to the perfect film's by the least movement, which also names any vacant site, and a distance from the defect is from the nearest of that site and its H. r²SCAN and LAK are meta-GGAs, and HSE06 is a screened hybrid. A quadrupole coupling, as NMR sees it, is C_Q = eQV_zz/h, where V_zz is the largest principal value in size of the electric field gradient at the nucleus, with the atoms at rest and no spin. η is that tensor's asymmetry, from 0 to 1, and near 1 the sign of C_Q means little. Q is 2.85783 for ²H, −25.58 for ¹⁷O, 772 for ¹¹⁵In, 107 for ⁷¹Ga and 122 for ⁶⁷Zn, in mb (Pyykkö, Mol. Phys. 116, 1328, 2018), the last good to 8%. The cores are frozen, so their polarisation is left out. The atoms described are any H, any hydroxyl's O, the nearest metal to any H on metal and, where electrons are trapped, the nearby metal or pair of metals whose spheres gain most s electrons in r²SCAN. Beside an H, those must also match the metals that hold the electrons in our DFT code. If that leaves no O or no metal, the most changed one is added, which is that within 4 Å whose 1s level the defect moves most, up or down. In, Ga and Zn count as bonded to O within 2.65, 2.35 and 2.5 Å, and to H within 2.45, 2.2 and 2.25, and H to O within 1.3.", "film's_making": "The film is modelled by 7 cubic, periodic and stoichiometric cells of 150 atoms, with no surface and no hydrogen of their own. A learned potential cooled each from a melt, at 30 K/ps from 1,900 to 700 K, at no pressure. Most compositions were cooled more slowly, but those like this one then tend to crystallise. 1 more of this film's cells was dropped for beginning to crystallise. r²SCAN relaxed the cells to zero pressure, though a cube keeps a shear stress of about 1 GPa, and aged them: it put a vacancy (neutral, and +2) or a proton at each O, or a hydride beside each metal atom, relaxed, undid that and relaxed again, and kept any form that was over 0.04 eV lower with no O–O or metal–metal bond. A wider search can still find lower ones. A sputtered or ALD film isn't made so, and its structure may differ.", "known_errors": "Against PySCF's r²SCAN with all electrons in 11 small molecules, the gradients at In, Ga and Zn were on average 10 to 12% too small with the usual potentials, and 2 to 4% with semicore ones, which free the next s and p shells. With either they were about 4% too small at O, and 3% too large at H. In four cells of amorphous InGaZnO₄, semicore potentials raised In's by 10%, Ga's by 9% and Zn's by 4%. No value here is corrected for that. In five defects' cells with the usual potentials, a cutoff of 600 eV or four k-points moved an element's in r²SCAN by under 1% on average. No larger cell was tried, and no second code has repeated a film.", "lab_check": "Against seven measured couplings of Zn, Ga and O in crystalline oxides and hydroxides, r²SCAN's median miss was 20%, which misses our bar of 15%, LAK's 20% and HSE06's 18%. r²SCAN's were 20 to 26% too small at three Ga, 43% at the one Zn, and up to 17% too large at three O. With semicore potentials, which we tried afterwards, its median miss was 18%. We found none at In or H, or in a film.", "series": "Quadrupole couplings: added H atoms in amorphous Ga–Zn oxide (Ga:Zn = 1:5)", "cell": {"name": "cell 4, site 141", "atoms_with_no_defect": "Ga12 Zn60 O78", "side_Å": 12.46, "film's_density_g/cm³": 5.27}, "charge": "−1", "hydrogen_is": "H on metal", "atoms_within_4_Å_of_the_defect_or_described_below,_by_their_numbers_in_this_cell,_xyz_in_Å": "H 150: 0.00 0.00 0.00; Zn 67: -0.08 1.07 -1.15; Zn 14: 0.95 -1.36 0.14; O 126: -0.27 -1.99 1.56; O 147: 1.83 1.44 1.32; Zn 46: -1.79 -2.11 0.44; O 90: -1.81 1.97 -0.99; O 79: 1.34 -1.92 -1.65; O 78: -0.99 0.76 2.63; O 86: -0.01 0.50 -3.03; O 120: -1.77 -2.00 -1.52; Zn 71: -0.36 -1.37 -2.75; O 141: 0.97 2.67 -1.31; Zn 56: 0.33 2.18 2.28; Ga 9: -0.45 -0.96 3.07; O 116: 2.71 -1.44 1.11; Ga 5: 2.37 -0.04 2.29; O 91: -3.26 -0.63 0.29; Ga 4: -3.24 1.12 -0.28; Zn 60: 2.27 3.00 0.04; O 96: 1.32 -0.80 3.64", "about_this_form": ["This form came from a search for H on metal, which usually isn't the lowest at this charge: in r²SCAN a hydroxyl beside a metal–metal bond is often lower.", "The film doesn't go back once this defect is undone, so its changes include a lasting rearrangement."], "nuclei": [{"nucleus": "²H of atom 150", "is": "an H on metal", "neighbours_(and_how_many_O_each_metal_has)": "Zn at 1.57 Å (3 O), Zn at 1.67 Å (3 O); nearest O at 2.54 and 2.67 Å", "C_Q_MHz": {"r²SCAN": 0.087, "LAK": 0.089, "HSE06": 0.089}, "η": {"r²SCAN": 0.28, "LAK": 0.27, "HSE06": 0.28}}, {"nucleus": "¹⁷O of atom 147", "is": "the most changed O within 4 Å", "neighbours_(and_how_many_O_each_metal_has)": "Ga at 1.85 Å (4 O), Zn at 1.93 Å (4 O), Zn at 2.08 Å (4 O)", "from_the_defect_Å": 2.67, "in_the_perfect_film": "Ga at 1.88 Å (4 O), Zn at 1.97 Å (4 O), Zn at 2.21 Å (4 O), Zn at 2.34 Å (4 O)", "moved_from_there_Å": 0.57, "in_the_perfect_film_in_r²SCAN": {"C_Q_MHz": 3.28, "η": 0.94}, "C_Q_MHz": {"r²SCAN": 5.43, "LAK": 5.29, "HSE06": 5.49}, "η": {"r²SCAN": 0.72, "LAK": 0.68, "HSE06": 0.75}}, {"nucleus": "⁶⁷Zn of atom 67", "is": "the nearest metal to an H on metal", "neighbours": "O at 1.92, 1.95 and 1.96 Å; H at 1.57 Å; nearest metal Zn at 2.93 Å", "from_the_defect_Å": 1.57, "in_the_perfect_film": "O at 1.90, 1.92, 1.98 and 2.34 Å; nearest metal Ga at 2.99 Å", "moved_from_there_Å": 0.29, "in_the_perfect_film_in_r²SCAN": {"C_Q_MHz": 22.7, "η": 0.48}, "C_Q_MHz": {"r²SCAN": -14.1, "LAK": -14.4, "HSE06": -15.0}, "η": {"r²SCAN": 0.39, "LAK": 0.39, "HSE06": 0.37}}], "other_atoms_within_4_Å": {"columns": "the atom (and its neighbours), its distance from the defect in Å, C_Q in MHz in the perfect film in r²SCAN, the same here in r²SCAN, LAK and HSE06, and η here in r²SCAN", "rows": ["Zn 14 (3 O and 1 H, was 4 O) 1.67 24.2 25.0 25.3 25.2 0.64", "O 126 (GaZn2) 2.54 5.32 -4.18 -4.03 -4.33 0.97", "Zn 46 (4 O) 2.80 24.3 27.3 27.7 28.0 0.34", "O 90 (GaZn2) 2.85 5.17 3.52 3.25 3.73 0.84", "O 79 (Zn4) 2.86 1.54 -1.59 -1.56 -1.60 0.84", "O 78 (Ga2Zn) 2.91 4.92 4.93 4.54 5.13 0.75", "O 86 (Zn4) 3.07 -2.80 -1.74 -1.62 -1.84 0.72", "O 120 (Zn4) 3.07 -1.71 -1.72 -1.58 -1.80 0.70", "Zn 71 (4 O) 3.09 23.2 22.3 22.8 22.6 0.54", "O 141 (GaZn2) 3.13 -4.41 4.61 -4.25 4.79 0.94", "Zn 56 (4 O) 3.18 -13.4 -20.0 -20.2 -21.1 0.52", "Ga 9 (4 O) 3.25 -13.4 -13.6 -13.5 -14.2 0.48", "O 116 (Ga2Zn) 3.26 -3.52 4.71 4.40 4.89 0.91", "Ga 5 (4 O) 3.30 7.4 12.4 12.4 12.8 0.71", "O 91 (GaZn3) 3.34 2.99 2.89 -2.72 3.03 0.97", "Ga 4 (4 O) 3.44 -17.1 -17.0 -16.9 -17.8 0.82", "Zn 60 (4 O) 3.76 49.0 45.3 46.3 45.9 0.46", "O 96 (Ga2Zn) 3.95 4.44 4.40 4.07 4.59 0.69"]}, "run_times": ["r²SCAN ground state, with core levels and field gradients, in VASP, 2 runs (150 to 151 atoms): 441 to 489 s each on 16 vCPUs (AMD EPYC, Intel Xeon).", "LAK ground state, with core levels and field gradients, in VASP (151 atoms): 405 s on 16 vCPUs (AMD EPYC).", "HSE06 ground state, with core levels and field gradients, in VASP (151 atoms): 2,482 s on 16 vCPUs (AMD EPYC)."]}